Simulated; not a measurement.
{"series": "ZrF2*, on the clean faces of conductors", "what_changes": "the face", "about": "These values are gathered from the members' own records, and the series may have further members that aren't given here. A pair of members is compared in the methods that have both. The methods disagree on it if two put it in opposite orders, each by more than any stated margin, and it's otherwise too close to tell if one is within that margin. Signs are counted likewise. A percentage is null where the mean size is within the margin. Agreement between methods doesn't show that they're right.", "quantities": [{"quantity": "the energy of Zr(solid) + 2 HF(g) → ZrF2* + H2(g), in eV", "methods_and_checks": ["Plane-wave PAW DFT. rev-vdW-DF2 made the structures and vibrations, from starts that learned potentials proposed, and r²SCAN+rVV10, optB88-vdW and RPBE are single points on those structures. optB88-vdW is close kin to rev-vdW-DF2, so their agreement shows little, and RPBE has no dispersion, so it binds large fragments too weakly. A star marks what is adsorbed. Each fragment is alone in its cell on a clean face, where a film that grows is crowded and rough. Energies are electronic, with no zero-point energy unless they say so. Against 9 binding energies of H, O and small molecules on Ru, Rh and Ir, derived from measurements, the mean absolute error was 0.33 eV (29% of the mean size) in rev-vdW-DF2, 0.49 (43%) in r²SCAN+rVV10, 0.33 (29%) in optB88-vdW and 0.29 (25%) in RPBE. In rev-vdW-DF2, all of them were too strong. RPBE's error is mostly that of NH₃ and two alkanes, which it binds too weakly or not at all. In rev-vdW-DF2, 7 differences between them of over 0.2 eV (0.61 on average) were 25% off, and 100% had the right sign. So rev-vdW-DF2 missed our pass mark (0.2 eV and 25%, with differences under 50% off and 85% right in sign). Trends between faces are barely tested. No measured case had a halogen, a precursor or a large ligand, or was on Mo or a compound. In all 26 whole reactions that were checked against tabulated enthalpies (of metal halides, carbonyls and RuO₄), all four methods put the way from the gaseous precursor to the film too far uphill, by a mean 1.6 to 1.9 eV a molecule (47% to 57% of the mean size). Their spread doesn't show this error, and how it's shared among the steps is unknown."], "members": [{"member": "D0₂₃-ZrAl₃(110)", "rev-vdW-DF2": -4.09, "r²SCAN+rVV10": -4.42, "optB88-vdW": -4.27, "RPBE": -3.85}, {"member": "ZrSi₂(021)", "rev-vdW-DF2": -4.51, "r²SCAN+rVV10": -4.85, "optB88-vdW": -4.65, "RPBE": -4.08}], "agreement": {"margin": 0.05, "all methods but RPBE": {"on_each_member's_sign": {"agree": 2, "disagree": 0}, "on_each_pair's_order": {"agree": 1, "disagree": 0}}, "all methods": {"on_each_member's_sign": {"agree": 2, "disagree": 0}, "on_each_pair's_order": {"agree": 1, "disagree": 0}}, "r²SCAN+rVV10 against rev-vdW-DF2": {"on_each_member's_sign": {"agree": 2, "disagree": 0}, "on_each_pair's_order": {"agree": 1, "disagree": 0}, "mean_difference": -0.335, "mean_absolute_difference_as_percent_of_the_mean_size": 7.8, "mean_absolute_difference_in_changes_between_members_as_percent_of_their_mean_size": 2.4}, "optB88-vdW against rev-vdW-DF2": {"on_each_member's_sign": {"agree": 2, "disagree": 0}, "on_each_pair's_order": {"agree": 1, "disagree": 0}, "mean_difference": -0.16, "mean_absolute_difference_as_percent_of_the_mean_size": 3.7, "mean_absolute_difference_in_changes_between_members_as_percent_of_their_mean_size": 9.5}, "RPBE against rev-vdW-DF2": {"on_each_member's_sign": {"agree": 2, "disagree": 0}, "on_each_pair's_order": {"agree": 1, "disagree": 0}, "mean_difference": 0.335, "mean_absolute_difference_as_percent_of_the_mean_size": 7.8, "mean_absolute_difference_in_changes_between_members_as_percent_of_their_mean_size": 45.2}}}]}